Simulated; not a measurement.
{"property": "migration barrier, by several methods", "host": "HfO2", "host_structure": "monoclinic", "defect": "interstitial Zr", "charge": 4, "unpaired_electrons": 0, "definition": "The highest point of the lowest path that was found on which the guest can travel without end in at least one direction, counted from the defect's lowest form (a form is a relaxed local minimum), at a fixed charge and spin. As for diffusion in equilibrium, the path needn't pass through that form, though a guest that starts there has to get out of it first. The guest may take a host atom's site while that atom stays beside it (within 3.3 Å for the lowest form, unless the path has a lower one, and about 4.7 Å on the way, or 0.3 Å more in the larger cell). It leaves out the energy to form the defect, and any trapping at others. That path is r²SCAN's, for travel along [1 0 0]. A rough first look in r²SCAN tried the charges +4, +3 and +2. This one was taken as the lowest of those over part of the gap. It needn't be the stable one at a given Fermi level.", "in_every_method": "The structures are r²SCAN's, in fixed supercells on the host's r²SCAN lattice, and the other methods' values are at those. A method shares the doubts of those that it builds on. There is no zero-point, thermal or spin–orbit term, and the two functionals have no added dispersion term. The values are for supercells with no spin polarisation, and a state with opposite moments on two parts of the defect can be lower. A charged cell has a uniform background, and no correction, which would nearly cancel in a barrier.", "check_against_measurements": "The only measured barriers of interstitials in oxides were of H, Li and He in TiO₂, SnO₂ and In₂O₃. The methods agreed far better with each other than with those. The search can miss a lower form or path, which no later method would mend, and a measured barrier can include trapping or be along a harder direction.", "methods": [{"method": "r²SCAN", "program": "dft", "how": "Plane-wave PAW DFT, on the host's r²SCAN lattice, with the supercell fixed and all atoms free. Forms were relaxed from many starts and joined by climbing-image elastic bands, in r²SCAN at 420 eV, in 96 sites with one mean-value k-point. The search then went on from its low forms and hops in 240 sites with the Γ point. In all it took 228 relaxations and 169 bands in r²SCAN. r²SCAN's barrier is from single points on the deciding structures, at 520 eV with one mean-value k-point. Those runs were made earlier, and aren't among the times below.", "known_error": "It missed 5 measured barriers in oxides by 0.42 eV on average (at worst 1.16 too low).", "barrier_eV": 2.37}, {"method": "HSE06", "program": "dft", "how": "r²SCAN's value, plus the change from r²SCAN to HSE06 in self-consistent single points, in 96 sites at 520 eV with one mean-value k-point.", "known_error": "It missed 5 measured barriers in oxides by 0.44 eV on average (at worst 1.17 too low).", "barrier_eV": 2.29}, {"method": "RPA+ on r²SCAN's orbitals", "program": "dft", "how": "r²SCAN's value, plus the change from r²SCAN to exact exchange with random-phase correlation and a local short-range correction, evaluated once on r²SCAN's orbitals. That is for the whole cell of 96 sites at 500 eV, without the cores' correlation, at the one k-point (½, ½, 0).", "known_error": "It missed 5 measured barriers in oxides by 0.47 eV on average (at worst 1.16 too low). Another k-point moved its change by up to 0.24 eV in a test with a small gap, and by 0.03 or less in four others.", "barrier_eV": 2.43, "each_run_with_its_scf": ["63.4 minutes on 60 vCPUs, with 40 GiB", "34.0 minutes on 60 vCPUs, with 40 GiB"]}, {"method": "RPA+ on HSE06's orbitals", "program": "dft", "how": "HSE06's value, plus the change from HSE06 to exact exchange with random-phase correlation and a local short-range correction, evaluated once on HSE06's orbitals. That is for the whole cell of 96 sites at 500 eV, without the cores' correlation, at the one k-point (½, ½, 0).", "known_error": "It missed 5 measured barriers in oxides by 0.47 eV on average (at worst 1.16 too low). Other k-points moved its change by up to 0.05 eV in five hops in Si and Ge.", "barrier_eV": 2.44, "each_run_with_its_scf": ["77.8 minutes on 60 vCPUs, with 62 GiB", "79.5 minutes on 60 vCPUs, with 62 GiB"]}, {"method": "CCSD(T) embedded in RPA+", "program": "dft", "how": "The value in RPA+ on HSE06's orbitals, plus the change when coupled cluster with singles, doubles and perturbative triples replaces it for a region around the defect, in the same cell and at the same k-point. It keeps about 8 to 11 virtual natural orbitals for each occupied one, with an MP2 correction for more. The rest of the crystal stays in RPA+.", "known_error": "It missed 5 measured barriers in oxides by 0.46 eV on average (at worst 1.13 too low). A larger region or more virtual orbitals moved it by up to 0.03 eV in five simple closed-shell hops.", "why_null": "It wasn't run, since a region of whole shells, with all the nearest neighbours of the atoms that change, would have over about 48 occupied orbitals, the limit that was set for these machines' memory.", "barrier_eV": null}], "structures": {"about": "r²SCAN's places in the smaller cell, in Å, of the atoms near the change, at the minimum and then at the saddle, where like atoms are paired by nearness. The saddle needn't lie beside the minimum, so the arrows needn't show a single hop, and an atom's periodic image may be nearer to the guest than the place that is shown.", "unit_cell_ang": [[5.114, 0.0, 0.0], [0.0, 5.182, 0.0], [-0.871, 0.0, 5.223]], "supercell_ang": [[-1.741, 0.0, 10.446], [9.357, 0.0, 5.223], [-0.871, 10.363, 5.223]], "atoms": ["Zr 0.00 0.00 0.00 → 0.04 2.29 0.03", "Hf 0.65 -2.77 0.81 → 0.05 -0.51 -0.05", "Hf -2.23 2.42 -0.41 → -3.03 2.13 0.34", "O -3.92 1.34 -0.69 → -3.90 1.02 -0.96", "O 1.85 -1.31 0.27 → 1.74 -1.34 0.34", "O -3.34 3.96 0.27 → -3.39 4.04 0.35", "O 1.24 1.34 -0.74 → 1.45 1.16 -0.80", "O -0.62 3.47 -1.39 → -0.41 3.58 -1.40", "O -0.42 -1.87 -1.01 → -0.67 -1.75 -1.42", "O 1.33 -3.90 -0.68 → 1.24 -3.91 -0.73", "O -1.56 0.95 1.01 → -1.46 0.96 0.90", "O -1.00 -1.72 1.43 → -1.06 -1.70 1.22", "O -1.07 3.44 1.24 → -1.09 3.46 1.31", "O 1.73 3.88 0.32 → 1.56 3.65 0.38", "O 0.79 -4.56 1.86 → 0.81 -4.68 1.89", "O -4.38 0.43 1.93 → -4.08 0.83 1.58", "O 0.82 0.48 1.88 → 0.81 0.73 1.72", "O -1.12 0.81 -1.61 → -0.80 0.86 -1.61", "O 1.29 -2.18 2.75 → 1.23 -2.01 2.92", "O -2.93 3.04 -2.33 → -2.97 3.10 -2.13", "O -1.44 -4.16 1.03 → -1.54 -4.23 1.01", "Hf -0.72 -3.25 3.07 → -0.42 -3.23 2.61", "O -3.80 3.02 2.86 → -3.73 3.04 2.82", "Hf -0.02 4.89 0.12 → -0.03 5.19 0.00", "Hf 0.48 2.00 -2.60 → 0.58 1.95 -2.82", "Hf -0.39 1.95 2.65 → -0.39 1.99 2.93", "Hf 3.26 -2.79 -0.60 → 2.95 -2.80 -0.43", "Hf -0.03 -5.55 -0.01 → 0.03 -5.35 0.05", "Hf 2.95 2.44 -0.45 → 3.11 2.38 -0.47", "Hf -2.29 -2.80 -0.40 → -2.27 -2.82 -0.42", "Hf -2.64 4.56 2.21 → -2.65 4.68 2.26", "Hf 2.57 -0.55 2.20 → 2.47 -0.55 2.18", "Hf -5.08 -0.18 0.00 → -5.17 -0.30 -0.05", "O 3.58 -4.21 0.95 → 3.57 -4.24 0.98", "O 2.16 3.13 -2.32 → 2.25 3.07 -2.28"]}, "run_times": ["r²SCAN single point, in the DFT code, 2 runs (97 atoms): 13 to 14 s each on 16 vCPUs (AMD EPYC).", "HSE06 single point, in the DFT code, 2 runs (97 atoms): 70 to 71 s each on 16 vCPUs (AMD EPYC).", "RPA+ single point on r²SCAN's orbitals, in the DFT code, 2 runs (97 atoms): 2,039 to 3,806 s each on 60 vCPUs (AMD EPYC, Intel Xeon).", "RPA+ single point on HSE06's orbitals, in the DFT code, 2 runs (97 atoms): 4,670 to 4,769 s each on 60 vCPUs (Intel Xeon)."]}